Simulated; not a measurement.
{"material": "amorphous Hf₄₆Ti₃₇Zr₁₇ oxide", "family": "amorphous high-κ oxides", "design": {"base": "Hf", "second": "Zr", "second_percent": 17, "third": "Ti", "third_percent": 37, "fourth": null, "fourth_percent": 0, "nitrogen": 0}, "nominal_atomic_percent": {"Hf": 15.33, "O": 66.67, "Ti": 12.33, "Zr": 5.67}, "method": "One cell of this glass, which learned potentials quenched from the melt and DFT then relaxed. One cell's values scatter about the glass's. Springs kept the hot anions from pairing. So fast a quench leaves more disorder than a real glass has, and the composition may really crystallise or unmix. VASP then calculated the cells in r²SCAN+rVV10 at one k-point, without spin. A cell counts as relaxed if no force is over 0.15 eV/Å. A learned potential proposes how the ions follow a strain or a field, and directions in which it slides are pinned. That can leave one cell's modulus a fifth too high. The moduli are Voigt's averages, an upper bound. Neighbours are counted within 1.32 times the cation's usual distance to its three nearest anions, and their means are over the cations. The mean bond length averages each kind of bond's median. The formation energy is from the elements' crystals and molecules, whose runs had their own cutoff and k-meshes, with no correction. The electrons' responses are plain r²SCAN's. The spectrum is of independent electrons on a finer mesh, with the empty bands raised by HSE06's shift. Tauc's line is fitted where α is 30,000 to 200,000 per cm, and no gap is given where it ends well below the cells' lowest transitions. The index is at 633 nm, from ε∞ in a finite field, with that spectrum's dispersion.", "check_against_measurements": {"summary": "Against measurements on dense films and bulk glasses of oxides and oxynitrides, this method's mean error, and its root-mean-square error in a change, were: density 1% low and 5% (45 cases); Young's modulus 18% low and 21% (29 cases); index 1% high and 3% (34 cases); dielectric constant κ 3% low and 37% (76 cases); Tauc gap 13% low and 23% (31 cases, and 1 with no value). Over amorphous materials of all sorts, they were 1% high and 2% for 50 bond lengths, and 1% high and 13% for 53 coordination numbers. No formation energy or thermal conductivity was compared.", "properties": {"density": {"bar": "met", "least_change_taken_as_resolved": "12%"}, "Young's modulus": {"bar": "missed, with an error in a change of 21% (23% among films), against a bar of 11% and 64% for predicting no change", "least_change_taken_as_resolved": "26%"}, "refractive index": {"bar": "missed, with an error in a change of 4.1% among films, against a bar of 3.5% and 19% for predicting no change", "least_change_taken_as_resolved": "7%"}, "dielectric constant κ": {"bar": "missed, with an error in a change of 37% (45% among films), against a bar of 15% and 90% for predicting no change", "least_change_taken_as_resolved": "57%"}, "Tauc gap": {"bar": "missed, with an error in a change of 23%, against a bar of 9% and 39% for predicting no change", "least_change_taken_as_resolved": "26%"}, "mean bond length": {"bar": "missed, with an error in a change of 2.7% among films, against a bar of 2% and 22% for predicting no change", "least_change_taken_as_resolved": "4%"}, "mean coordination number": {"bar": "missed, with an error in a change of 13% (15% among films), against a bar of 10% and 69% for predicting no change", "least_change_taken_as_resolved": "17%"}}}, "atoms_in_the_cell": {"Hf": 16, "O": 68, "Ti": 13, "Zr": 5}, "density_g_per_cm3": 7.038, "youngs_modulus_gpa": 126.163, "mean_coordination": 6.353, "mean_bond_length_angstrom": 2.075, "formation_energy_ev_per_atom": -3.536, "bulk_modulus_gpa": 110.633, "shear_modulus_gpa": 48.156, "failures": [], "structure_from_the_learned_potential": {"cubic_cell_side_angstrom": 10.605, "positions_angstrom": {"Hf": [[2.653, 2.562, 1.823], [8.009, 9.977, 3.069], [7.265, 2.873, 4.186], [0.04, 1.121, 9.946], [4.481, 4.872, 3.028], [7.27, 6.484, 3.468], [5.658, 1.375, 1.505], [4.464, 0.039, 4.342], [9.875, 2.412, 2.115], [0.341, 9.274, 1.879], [4.086, 7.584, 5.705], [9.058, 4.314, 6.597], [4.558, 8.084, 9.592], [7.19, 8.996, 6.288], [3.97, 10.422, 7.538], [0.69, 6.516, 3.904]], "O": [[5.192, 1.592, 7.694], [8.361, 10.411, 5.291], [5.265, 6.658, 2.138], [9.186, 2.19, 0.049], [9.694, 0.343, 2.509], [5.217, 3.294, 1.735], [2.398, 9.209, 2.076], [8.541, 3.284, 8.319], [6.409, 1.478, 10.142], [10.431, 0.1, 8.171], [6.871, 4.282, 10.131], [2.927, 9.563, 5.685], [8.818, 6.06, 9.838], [0.702, 7.198, 1.946], [3.688, 1.385, 0.35], [10.296, 5.243, 7.963], [2.29, 0.966, 7.84], [2.865, 6.429, 2.991], [6.952, 10.316, 1.379], [3.106, 4.465, 1.168], [5.511, 9.79, 8.758], [3.882, 8.206, 7.612], [6.65, 7.881, 9.941], [2.476, 3.43, 6.067], [5.454, 3.524, 5.096], [5.469, 9.87, 6.047], [3.058, 9.658, 9.444], [8.296, 8.788, 8.042], [9.181, 10.195, 10.175], [10.475, 8.146, 10.381], [1.113, 1.947, 3.183], [3.292, 3.393, 8.35], [7.7, 5.101, 5.224], [2.195, 6.028, 8.33], [6.325, 0.883, 3.699], [0.465, 8.664, 4.012], [3.904, 0.932, 2.659], [9.283, 6.368, 3.38], [1.993, 7.044, 5.569], [7.711, 0.742, 8.054], [1.147, 10.603, 0.542], [0.868, 4.723, 3.003], [5.745, 3.933, 7.593], [4.441, 8.644, 3.85], [6.66, 4.54, 3.107], [9.358, 3.086, 3.972], [9.166, 4.331, 1.279], [5.32, 6.122, 4.554], [7.923, 2.527, 6.06], [3.872, 1.309, 5.701], [8.96, 8.528, 1.991], [3.095, 3.546, 3.602], [7.499, 6.128, 1.447], [0.325, 8.158, 7.241], [6.094, 7.316, 6.493], [7.315, 8.384, 4.268], [4.137, 5.569, 6.577], [7.617, 2.393, 2.119], [0.364, 0.164, 5.662], [0.557, 2.844, 8.951], [0.127, 5.314, 5.554], [0.005, 2.733, 6.38], [5.024, 6.078, 9.266], [0.571, 5.433, 0.115], [0.895, 2.595, 0.814], [7.557, 5.675, 7.636], [3.136, 7.149, 0.369], [4.631, 9.199, 0.847]], "Ti": [[1.09, 9.207, 5.661], [2.016, 5.915, 1.121], [6.768, 2.313, 8.514], [7.056, 6.077, 9.375], [3.776, 5.139, 8.31], [3.947, 7.899, 2.164], [7.244, 4.185, 1.298], [6.126, 5.373, 6.304], [4.395, 2.909, 6.495], [3.061, 10.262, 0.53], [0.911, 6.354, 7.123], [9.948, 8.956, 8.842], [1.717, 2.582, 7.574]], "Zr": [[7.204, 10.042, 9.849], [9.499, 6.61, 1.105], [1.099, 3.4, 4.525], [9.315, 1.035, 6.6], [9.792, 4.118, 9.825]]}}, "structure_relaxed_by_dft": {"cubic_cell_side_angstrom": 10.582, "positions_angstrom": {"Hf": [[2.645, 2.553, 1.826], [7.995, 9.953, 3.066], [7.222, 2.862, 4.168], [0.023, 1.132, 9.936], [4.459, 4.86, 3.009], [7.242, 6.468, 3.457], [5.637, 1.363, 1.491], [4.447, 0.043, 4.337], [9.85, 2.427, 2.125], [0.327, 9.256, 1.85], [4.076, 7.561, 5.699], [9.05, 4.294, 6.532], [4.546, 8.067, 9.579], [7.17, 8.985, 6.276], [3.951, 10.397, 7.529], [0.691, 6.494, 3.887]], "O": [[5.176, 1.586, 7.673], [8.326, 10.399, 5.269], [5.264, 6.645, 2.149], [9.147, 2.209, 0.054], [9.672, 0.345, 2.495], [5.193, 3.282, 1.724], [2.381, 9.171, 2.063], [8.549, 3.222, 8.246], [6.389, 1.485, 10.119], [10.402, 0.1, 8.157], [6.981, 4.263, 10.066], [2.919, 9.541, 5.679], [8.81, 6.107, 9.806], [0.71, 7.177, 1.937], [3.673, 1.38, 0.345], [10.263, 5.23, 7.933], [2.277, 0.979, 7.834], [2.86, 6.408, 2.976], [6.936, 10.301, 1.377], [3.105, 4.456, 1.182], [5.489, 9.779, 8.747], [3.883, 8.177, 7.601], [6.637, 7.886, 9.909], [2.477, 3.448, 6.083], [5.438, 3.535, 5.086], [5.443, 9.845, 6.037], [3.044, 9.624, 9.416], [8.293, 8.761, 8.021], [9.171, 10.171, 10.17], [10.486, 8.145, 10.374], [1.11, 1.934, 3.184], [3.309, 3.381, 8.364], [7.672, 5.092, 5.189], [2.195, 6.004, 8.321], [6.298, 0.886, 3.687], [0.452, 8.63, 4.003], [3.882, 0.929, 2.647], [9.263, 6.348, 3.365], [1.999, 7.008, 5.558], [7.677, 0.726, 8.027], [1.147, 0.01, 0.542], [0.874, 4.7, 2.979], [5.743, 3.921, 7.574], [4.418, 8.627, 3.843], [6.63, 4.531, 3.085], [9.326, 3.096, 3.979], [9.156, 4.339, 1.289], [5.299, 6.115, 4.56], [7.898, 2.519, 6.025], [3.847, 1.312, 5.688], [8.928, 8.501, 1.989], [3.096, 3.52, 3.615], [7.469, 6.104, 1.425], [0.335, 8.14, 7.217], [6.088, 7.299, 6.509], [7.295, 8.36, 4.267], [4.136, 5.554, 6.596], [7.603, 2.396, 2.115], [0.355, 0.159, 5.647], [0.538, 2.858, 8.946], [0.13, 5.292, 5.535], [0.015, 2.723, 6.367], [5.045, 6.052, 9.276], [0.562, 5.403, 0.104], [0.887, 2.567, 0.819], [7.568, 5.639, 7.602], [3.14, 7.122, 0.358], [4.618, 9.179, 0.849]], "Ti": [[1.087, 9.182, 5.643], [1.994, 5.895, 1.098], [6.754, 2.312, 8.488], [7.065, 6.099, 9.327], [3.781, 5.124, 8.328], [3.934, 7.882, 2.172], [7.238, 4.176, 1.291], [6.114, 5.365, 6.292], [4.38, 2.906, 6.483], [3.043, 10.237, 0.527], [0.912, 6.332, 7.108], [9.942, 8.938, 8.825], [1.714, 2.603, 7.593]], "Zr": [[7.189, 10.023, 9.823], [9.48, 6.591, 1.115], [1.112, 3.381, 4.522], [9.293, 1.036, 6.588], [9.699, 4.12, 9.784]]}}, "run_times": ["melt and quench on the learned potential PET-MAD-S 1.6 (with VASP's single points, to correct its pressure), 6 runs (99 to 102 atoms): 8,300 to 8,974 s each on 4 vCPUs (AMD EPYC).", "r²SCAN+rVV10 relaxation in VASP, 6 runs (99 to 102 atoms): 326 to 1,953 s each on 16 vCPUs (AMD EPYC, Intel Xeon).", "r²SCAN response to a field in VASP, 4 runs (99 to 102 atoms): 824 to 1,696 s each on 16 vCPUs (AMD EPYC, Intel Xeon).", "r²SCAN+rVV10 force constants in VASP, 4 runs (99 to 102 atoms): 749 to 1,368 s each on 16 vCPUs (AMD EPYC).", "r²SCAN+rVV10 elastic constants in VASP, 6 runs (99 to 102 atoms): 1,160 to 1,678 s each on 16 vCPUs (AMD EPYC, Intel Xeon).", "HSE06 levels in VASP, 4 runs (99 to 102 atoms): 119 to 344 s each on 16 vCPUs (AMD EPYC, Intel Xeon).", "r²SCAN optical spectrum in VASP, 4 runs (99 to 102 atoms): 683 to 1,109 s each on 16 vCPUs (AMD EPYC, Intel Xeon)."]}